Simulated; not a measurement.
{"property": "charge levels of a point defect", "host": "tetragonal SrTiO₃", "formula": "SrTiO3", "space_group": "I4/mcm", "defect": "F on a site of O", "symbol": "F_O", "method": "The defects' values and the gaps are calculated by DFT, and not measured. The main ones are the hybrid HSE06's, with r²SCAN's beside them where those were obtained. The program is the DFT code, a plane-wave PAW code, at 420 eV, with one mean-value k-point in each supercell. In every functional the cell is held at r²SCAN's lattice, and the host's sites and the distances between them are r²SCAN's. At each charge r²SCAN relaxed many starts in the small cell (sites, bonds made or broken, spins and random moves), and the best of those in the main cell. HSE06 then relaxed the best few at the charges that might be stable, with further starts where a carrier might settle on one atom. Charged cells have Kumagai and Oba's correction (Phys. Rev. B 89, 195205), by our own code, with the static permittivity. Band edges are the perfect crystal's in the same functional, a hybrid's from a coarse mesh plus r²SCAN's change to a fine one, and they aren't shifted to the measured gap. As a check of the size, r²SCAN's lowest structures were relaxed again in the large cell. There is no spin–orbit coupling, dispersion term or vibrational energy. Each run's spin is collinear and fixed. Open shells with no net spin were tried only on dangling bonds in a covalent crystal, or where some moments had turned over by themselves. Holes on separate anions were mostly tried only with parallel spins, so their net spin is undecided.", "known_error": "Against 60 measured levels of pairs, most of them in Si and none a deep one in an oxide, this method's HSE06 missed by 0.09 eV on average and by at most 0.42, so close levels or spins may be in the wrong order, and 14 of the 60 came out metastable or at or beyond a band's edge. Against 18 measured binding energies HSE06 missed by 0.21 eV on average and by at most 0.74, nearly always binding too strongly. Other functionals' values weren't checked against measurements. Levels in wide-gap oxides and nitrides are probably less sure, since they move with the share of exact exchange. The large cell moved about 95% of r²SCAN's levels and bindings by 0.09 eV or less, though it tends to move a layered host's further. Searching 61 defects again, with three times the random moves, found a lower state in HSE06 for 5 of them, by 0.2 to 0.5 eV, and at 7 of 183 stable charges.", "definitions": "Each charge has the lowest sites, shape and spin that were found for it, so a level may join states on unlike sites. Levels are thermodynamic. Stable charges, structures and unlabelled values are HSE06's. A level at or just beyond an edge is of a localised state, and may lie inside the real gap, above all where HSE06's is too narrow. Another functional's values are for the same charges, from its own valence band, and may lie outside its own gap. They're left out where no such state was obtained in it, or its lowest isn't counted. A state isn't counted if a carrier has over 30% of its weight spread on the far half of the atoms, so shallow, hydrogen-like levels are missing, and such a donor or acceptor shows as charged across the gap. Nor is one in which the host breaks down at an extreme charge, by joining its anions with more holes than the parts bring or by further atoms leaving their sites, though most that have a milder charge's shape do count, as do most pairs with v_O at +2. Such states weren't searched in full. A state's energy is its cell's less the perfect cell's, with its electrons exchanged at the valence band's top and no reservoir for its atoms. Its nearest atoms are in Å from its middle. An atom's moment is the spin in its share of the cell, which can be a neighbour's dangling bond's. A small v is a vacancy.", "notes_with_values_in_HSE06_unless_they_name_another_method": ["Some of these results are doubtful; see the notes after them."], "band_gap_eV": {"HSE06": 3.39, "r2SCAN": 2.31}, "stable_charges_in_HSE06": [1], "charge_transition_levels": [], "states": [{"method": "HSE06", "charge": 1, "stable_for_fermi_levels_eV": [0.0, 3.39], "net_spin_μB": 0, "structure": "One F lies on a 6-fold site of O, with 2 Ti at 2.12 to 2.13 Å, 2 Sr at 2.66 to 2.68 Å and 7 O at 2.70 to 2.75 Å.", "energy_eV": {"HSE06": -244.594}, "of_which_Kumagai_Oba_correction_eV": 0.02, "nearest_atoms": ["F 0.00 0.00 0.00", "Ti -1.34 1.64 -0.02", "Ti 1.65 -1.35 -0.03", "Sr -1.25 -1.28 1.97", "Sr -1.24 -1.27 -2.01", "O 0.16 -2.70 0.06", "O -2.70 0.16 0.02", "O -1.27 1.49 -1.90", "O 1.47 -1.30 -1.90", "O 1.44 -1.22 1.98", "O -1.25 1.42 1.98", "O 0.18 2.74 0.06", "O 2.74 0.18 0.02", "Sr 1.54 1.53 1.96", "Sr 1.52 1.51 -1.99", "O -2.60 -2.59 0.07"]}, {"method": "HSE06", "charge": 0, "stable_for_fermi_levels_eV": null, "net_spin_μB": 1, "structure": "One F lies on a 6-fold site of O, with 2 Ti at 2.12 to 2.13 Å, 2 Sr at 2.63 to 2.65 Å and 7 O at 2.70 to 2.75 Å. Its largest moments, in μB, are 0.53 on Ti.", "energy_eV": {"HSE06": -240.965}, "of_which_Kumagai_Oba_correction_eV": 0}], "search": {"charges_tried": [-1, 0, 1], "r2SCAN_relaxations_in_the_small_cell": 152, "r2SCAN_relaxations_in_the_main_cell": 3, "HSE06_relaxations": 5}, "host_crystal": {"lattice": "relaxed in r²SCAN", "primitive_cell_Å": ["-5.5180 0.0000 0.0000", "0.0000 -5.5180 0.0000", "2.7590 2.7590 3.9136"], "atoms_Å": ["Sr 0.0000 -2.7590 1.9568", "Sr -2.7590 0.0000 1.9568", "Ti 0.0000 0.0000 0.0000", "Ti -2.7590 -2.7590 0.0000", "O 0.0001 -0.0001 1.9568", "O -2.7591 -2.7589 1.9568", "O -1.4723 1.2867 3.9136", "O -1.2866 -4.0456 0.0000", "O -4.0456 -4.2313 0.0000", "O -1.4724 -1.2866 0.0000"], "static_permittivity_in_r2SCAN_xx_yy_zz": ["taken as 300, since a polar vibration is very soft", "taken as 300, since a polar vibration is very soft", "taken as 300, since a polar vibration is very soft"], "supercells": {"small": {"atoms": 70, "nearest_image_Å": 9.6}, "main": {"atoms": 130, "nearest_image_Å": 12.3, "matrix": [[-2, 1, 0], [-1, -1, 1], [2, 1, 3]], "k_point": [0.23, -0.23, -0.292]}, "large": {"atoms": 270, "nearest_image_Å": 16.6}}}, "notes_on_the_results": {"notes_with_values_in_HSE06_unless_they_name_another_method": ["This host has a very soft polar vibration, so its defects' energies depend more than most on the cell and the lattice.", "In HSE06 the host traps a hole by itself, 0.29 eV from the band's edge, so a further one that a defect holds no more than 0.05 eV deeper isn't counted."]}, "run_times": ["search of many r²SCAN relaxations, four at a time, in the small cell, 3 runs (70 atoms): 439 to 806 s each on 16 vCPUs (AMD EPYC).", "r²SCAN relaxation, in the main cell, 4 runs: 41 to 102 s each on 8 vCPUs (AMD EPYC).", "HSE06 band edges, in the primitive cell (10 atoms): 23 s on 32 vCPUs (AMD EPYC).", "r²SCAN band edges, in the primitive cell, 2 runs (10 atoms): 7 to 30 s each on 32 vCPUs (AMD EPYC).", "HSE06 relaxation, in the main cell, 6 runs: 6 to 27 s each on one H100.", "r²SCAN relaxation, in the large cell, 2 runs: 4 to 7 s each on one H100."]}